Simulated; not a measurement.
{"formula": "Ba2FeWO6", "space_group": "R-3m", "property": "effective masses", "method": {"name": "r²SCAN+U without spin–orbit coupling or phonons, as the bare bands' conductivity masses, averaged over each edge's carriers at 300 K", "program": "The DFT code and BoltzTraP2 26.3.1"}, "notes": ["A carrier's mass is the harmonic mean over directions.", "The distance to the next band is the least at one k-point, among the states within 0.1 eV of the edge.", "The masses are averaged over magnetic domains.", "Spin–orbit coupling on its heavy atoms can change the masses markedly.", "The moments are held in their order, which a real crystal may have lost at 300 K. Another order, even of nearly the same energy, can halve or double a heavy mass.", "These masses can depend strongly on the U, and with the same U two codes differed by a quarter in one of our tests. Real carriers in such a crystal may hop as small polarons, which are left out.", "The remaining notes are on the crystal's structure and ground state.", "In our tests on oxides, the gap in r²SCAN with a U missed measured ones by 0.5 eV on average, and was about as often too wide as too narrow.", "r²SCAN+U can choose the wrong magnetic order, or give one to a crystal that really has none."], "caution": "Some of these results are doubtful; see the notes after them.", "values": {"electron_mass_mₑ": 3.7, "electron_masses_by_direction_mₑ": {"in the ab plane": 2.6, "along c": 23}, "electron_density_of_states_mass_mₑ": 6.6, "effective_density_of_conduction_states_at_300_K_per_cm3": 4.2e+20, "distance_to_the_next_conduction_band_of_its_spin_eV": 0.0, "hole_mass_mₑ": 12, "hole_masses_by_direction_mₑ": {"in the ab plane": 9.9, "along c": 22}, "hole_density_of_states_mass_mₑ": 12, "effective_density_of_valence_states_at_300_K_per_cm3": 9.8e+20, "distance_to_the_next_valence_band_of_its_spin_eV": 0.0}, "structure": {"cell": {"a": 5.86, "c": 28.261}, "sites": [["Ba", "6c", 0, 0, 0.1287], ["Ba", "6c", 0, 0, 0.283], ["Fe", "6c", 0, 0, 0.4063], ["W", "3a", 0, 0, 0], ["W", "3b", 0, 0, 0.5], ["O", "18h", 0.1555, 0.8445, 0.0389], ["O", "18h", 0.1554, 0.8446, 0.4602]], "relaxed_in": "r²SCAN+U (U = 2.5 eV on Fe and 3 eV on W)", "starting_structure": "a calculated one from the Alexandria database"}, "ground_state": {"method": "r²SCAN+U", "program": "dft", "energy_above_hull_meV_per_atom": 41, "magnetic_order": "antiferromagnetic"}, "notes_on_the_results": {"notes": ["The magnetic cell is twice as large as the crystal's primitive cell. That folds the bands, so the next band can be the same one, brought from another wavevector.", "The remaining notes are on the crystal's structure and ground state.", "The crystal lies 41 meV per atom above another structure of this formula, one from the Materials Project in space group C2/c."], "on_the_method": {"known_error": "We have no test on magnets or on bands as narrow as its electrons' and holes', whose masses depend strongly on the functional and the U, and whose real carriers often hop as small polarons."}}, "run_times": {"this_property": ["r²SCAN+U single point with band energies, 5 runs (40 atoms, 100 k-points, spin-polarised): from 58 s (bands at 33 k-points) to 5.1 min (bands at 320 k-points) on 16 vCPUs (AMD EPYC), summing to 18 min.", "BoltzTraP2, band interpolation and Boltzmann transport (40 atoms, 18 bands, 488 irreducible k-points): 7 s on 4 vCPUs (AMD EPYC).", "Together these used 4.7 vCPU-hours."]}}